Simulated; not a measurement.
{"material": "amorphous Si₈Se₇₈Te₁₄", "nominal_atomic_percent": {"Se": 78.0, "Si": 8.0, "Te": 14.0}, "how_its_cells_were_made": "A learned potential (a NEP) cooled 6 melts of about 100 atoms (starting temperature 1200 K) at 0.7 K/ps, under 0.3 GPa, and another, PET-MAD, annealed them. VASP, in r²SCAN+rVV10 without spin, then relaxed each glass's atoms and volume at 0 K. The melts were cooled under a load, which was chosen to bring six trial glasses near their measured densities. So fast a quench leaves more disorder than a real glass has, and the composition may really crystallise or unmix.", "cells": 6, "density": {"method": "The volume that VASP's r²SCAN+rVV10 gave after the learned potential's quench.", "known_error": "It was about 4% under the measured density in 32 chalcogenide glasses and films.", "g_per_cm3": 4.25}, "thermal_conductivity": {"method": "Calculated by the harmonic theory of Allen and Feldman, in r²SCAN+rVV10 without spin, by our plane-wave PAW DFT code. That relaxed each cell's atoms again at its volume, to 0.003 eV/Å, and found its force constants by perturbation theory, at 300 eV and Γ. They were interpolated to 4×4×4 wavevectors, with the long-ranged forces of the Born charges. Those forces are left out in cells 3 and 6, where the filled and empty levels at that k-point, which may be a defect's, lie within 0.5 eV, and the levels there are smeared by 0.05 eV. A mode's diffusivity sums its couplings to the others by the heat flux, and we gave that sum's delta function a Gaussian's standard deviation of 0.34 to 0.35 meV, which is four spacings of the lower half of the modes. The modes have Bose–Einstein statistics, and the structure is frozen at every temperature. Anharmonicity, the long free paths of sound waves, any electrons' heat and a film's interfaces are left out.", "known_error": "It usually reads low, and it failed its check on changes. For about 35 chalcogenide glasses and films at room temperature, it gave a median of about 0.75 of the measured value, and 0.6 to 1.15 for eight in ten. Most bulk selenides read about 0.7, as did Ge₂Sb₂Te₅, the best-measured film, while one laboratory's films and two Te-rich glasses mostly read high. It followed the changes among bulk Ge–Ga–Se glasses, but among like tellurides it did worse than assuming none. Other temperatures are unchecked, and many such glasses soften or crystallise below 600 K.", "numerical_tests": "In tests on about ten chalcogenide cells, another k-point moved the value at 300 K by up to 4%, and the recommended 500 eV by about 1% at most. Leaving out the Born charges' forces lowered it by 2 to 6%. VASP's force constants, with our own sum, gave 7% more in one cell. Twice the atoms moved GeSe₂'s by −1 ± 3%.", "cautions": ["Some of these results are doubtful; see the notes after them."], "at_300_k_w_per_m_k": 0.129, "its_standard_error_over_the_cells": 0.004, "by_cell_at_300_k_w_per_m_k": {"1": 0.126, "2": 0.138, "3": 0.141, "4": 0.131, "5": 0.122, "6": 0.117}, "thermal_diffusivity_at_300_k_mm2_per_s": 0.106, "by_temperature_w_per_m_k": {"100 K": 0.121, "150 K": 0.126, "200 K": 0.128, "250 K": 0.129, "300 K": 0.129, "400 K": 0.13, "500 K": 0.13, "600 K": 0.13}, "notes_on_the_results": {"cautions": ["In cells 3, 4 and 6, some interpolated modes away from Γ are imaginary, and are left out."]}}, "minimum_thermal_conductivity": {"method": "Cahill and Pohl's formula, for comparison, with the speeds of sound from Voigt's averages of VASP's r²SCAN+rVV10 elastic constants. For those a learned potential proposed how the ions follow a strain.", "known_error": "It reads high. For about 35 chalcogenides, the value at 300 K was a median 1.3 times the measured one, and 1.1 to 2.1 for eight in ten. Such cells' Young's moduli average about 14% under the measured ones, so the speeds are probably a little low.", "longitudinal_and_transverse_speeds_km_per_s": [2.02, 1.06], "at_300_k_w_per_m_k": 0.23, "at_high_temperature_w_per_m_k": 0.23}, "thermodynamics": {"method": "Our harmonic sums over the same r²SCAN+rVV10 modes of our DFT code, at constant volume.", "known_error": "They weren't checked against measurements. They leave out anharmonicity, expansion, the glass transition and the configurational entropy.", "heat_capacity_j_per_g_k": {"100 K": 0.217, "150 K": 0.252, "200 K": 0.271, "250 K": 0.282, "300 K": 0.288, "400 K": 0.295, "500 K": 0.299, "600 K": 0.301}, "vibrational_entropy_at_300_k_j_per_k_and_mole_of_atoms": 43.8, "zero_point_energy_mev_per_atom": 26.4}, "vibrations": {"method": "Our sums over the same harmonic r²SCAN+rVV10 modes and Allen–Feldman diffusivities of our DFT code, with the cells pooled. A participation ratio is 1 where all atoms share a mode's energy equally.", "known_error": "They weren't checked against measurements. In four cells of various glasses, VASP's wavenumbers agreed within about 5 cm⁻¹ (root mean square). So small a cell describes the lowest band poorly, and overstates a localised mode's participation ratio.", "columns": ["per cent of the modes", "their mean diffusivity in mm²/s", "per cent of the conductivity at 300 K", "their mean participation ratio at Γ", "per cent of the infrared intensity at Γ, by the Born charges of cells 1, 2, 4 and 5"], "by_wavenumber_per_cm": {"0 to 50": [22.2, 0.262, 58.2, 0.45, 2.6], "50 to 100": [25.6, 0.125, 31.7, 0.4, 7.3], "100 to 150": [15.5, 0.047, 7.1, 0.24, 7.8], "150 to 200": [6.3, 0.012, 0.7, 0.07, 7.8], "200 to 250": [14.7, 0.01, 1.4, 0.09, 9.7], "250 to 300": [7.6, 0.005, 0.3, 0.06, 3.0], "300 to 350": [0.9, 0.001, 0.0, 0.03, 1.4], "350 to 400": [2.1, 0.011, 0.2, 0.04, 26.7], "400 to 450": [2.9, 0.013, 0.3, 0.04, 25.4], "450 to 500": [2.2, 0.008, 0.1, 0.04, 8.3]}}, "dielectric_response": {"method": "Perturbation theory in r²SCAN+rVV10 by our DFT code, on one shifted k-point, with the ions' part from the harmonic modes at Γ. One soft mode can dominate that part in a cell, so these are medians over cells 1, 2, 4 and 5.", "known_error": "These weren't checked against measurements, and defect levels in a quenched cell's gap can inflate them. In 99 chalcogenide cells the electronic constant was a median 6% above that of a method in VASP, and the static one 9%. In cell 5, the program warned that the k-points may be too few for this response.", "electronic_dielectric_constant": 7.9, "static_dielectric_constant": 12.1, "mean_born_charges_e": {"Se": -0.39, "Si": 2.45, "Te": 0.78}}, "run_times": ["r²SCAN+rVV10 relaxation, perturbation theory with a field and Allen–Feldman sums in our DFT code, 4 runs (100 atoms): 1,148 to 1,443 s each on 16 vCPUs (AMD EPYC).", "r²SCAN+rVV10 relaxation, perturbation theory and Allen–Feldman sums in our DFT code, 2 runs (100 atoms): 1,075 to 1,485 s each on 16 vCPUs (AMD EPYC)."]}